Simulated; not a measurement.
{"formula": "Mg3VO4", "space_group": "P2/c", "property": "magnetocrystalline anisotropy and orbital moments", "method": {"name": "r²SCAN with spin–orbit coupling, in the projected form, by second variation", "program": "dft", "known_error": "On insulators with first-row d³ or high-spin d⁵ ions in our tests, it missed the measured anisotropy by up to 0.35 meV per magnetic atom. On eight of those in the DFT code, second variation missed by up to 0.13 meV, which was half of that crystal's measured value, and gave the wrong sign for one with a tiny anisotropy. r²SCAN has no unique form for spins that can tilt. On 60 random magnets with small cells, in the DFT code but with older PAW data and coarser k-meshes, the spin–orbit part in its multicollinear form, which we trust less, differed from the projected form's by a median of 21%, and had the other sign for 6. In the projected form, second variation came within 10% of self-consistent runs for 56 of the 58 of those that had both."}, "notes": ["These values belong to the calculated collinear order, which may well not be the real one, and another order would have others.", "Spin–orbit coupling is added to the collinear state by second variation. In r²SCAN the spin moments within atomic spheres are V ±2.15 μB. This calculation leaves out the U, so its moments and gap differ from the ground state's. Without spin–orbit coupling, and on a rough k-mesh, the gap is about 2.2 eV.", "The anisotropy is for 0 K, and includes the dipolar energy. We haven't tested the orbital moments against measurements.", "The remaining notes are on the crystal's structure and ground state.", "In our tests on oxides, the gap in r²SCAN with a U missed measured ones by 0.5 eV on average, and was about as often too wide as too narrow.", "r²SCAN+U can choose the wrong magnetic order, or give one to a crystal that really has none."], "caution": "Some of these results are doubtful; see the notes after them.", "structure": {"cell": {"a": 5.203, "b": 5.996, "c": 5.162, "beta": 109.34}, "sites": [["Mg", "2e", 0, 0.1236, 0.25], ["Mg", "2e", 0, 0.626, 0.25], ["Mg", "2f", 0.5, 0.8769, 0.25], ["V", "2f", 0.5, 0.3792, 0.25], ["O", "4g", 0.2398, 0.3691, 0.5001], ["O", "4g", 0.2485, 0.1219, 0.9962]], "relaxed_in": "r²SCAN+U (U = 1 eV on V)", "starting_structure": "a calculated one from the Open Quantum Materials Database"}, "values": {"anisotropy_constant_MJ_per_m3": 0.009, "anisotropy_energy_meV_per_magnetic_atom": 0.0043, "easy_axis": "[1 0 0.40]", "hard_axis": "[−0.07 0 1]", "direction_is_clear_of_the_known_error": false, "orbital_moments_μB": {"spins along [1 0 0.40]": {"V": -0.021}, "spins along b": {"V": -0.021}}}, "ground_state": {"method": "r²SCAN+U", "program": "dft", "energy_above_hull_meV_per_atom": 4, "magnetic_order": "antiferromagnetic"}, "notes_on_the_results": {"notes": ["In the calculated order, spins are opposed in all of the V–V pairs at 2.96 Å. The real crystal's pattern can be another.", "The easiest direction comes out as [1 0 0.40]. Spins along b cost 0.0043 meV per magnetic atom more, and along [−0.07 0 1], the hardest, 0.0156. The barrier between the first two is K = 0.0090 MJ/m³. K is less than semilocal functionals usually miss by in an insulator, so which direction is easier isn't settled.", "In meV per magnetic atom, the energy along b less that along [1 0 0.40] is made of −0.0027 from spin–orbit coupling in second variation and +0.0070 from the dipolar fields between the atoms (without a sample's shape). Half the change in each element's spin–orbit energy is Mg +0.0000, V −0.0027, O +0.0000. That splits what two elements cause together equally between them, and would add up to the first part if second order were exact.", "Orbital moments are means over a site's atoms, projected on orthogonalised (Löwdin) atomic orbitals, in second variation, and positive where parallel to the atom's spin.", "The dipolar part is summed over the spin density of the run without spin–orbit coupling. It leaves out each atom's field on itself, taking an atom to be all the points that lie nearest to it. With touching spheres as the atoms, it would be +0.0066 meV per magnetic atom, in place of +0.0070.", "In its projected form, r²SCAN sees the spin density only along the direction that is being tested, so a tilt of the spins away from that direction has no exchange field.", "The finest k-mesh has 288 points, with a smearing of 0.05 eV. The directions are compared by their free energies at that smearing. The PAW data and the cutoff, of 594 eV, are the defaults of the DFT code.", "The remaining notes are on the crystal's structure and ground state.", "The lowest calculated mixture of competing phases rests on the fitted energy of V, with which that metal's compounds are usually off by 0.1 eV for each of its atoms, and seldom by over 0.3. Alloys and other metal-rich compounds of V are left out in r²SCAN+U, and one of them might lower the mixture."]}, "run_times": {"this_property": ["r²SCAN single point (32 atoms, 36 k-points, spin-polarised): 21 s on 4 vCPUs (Intel Xeon).", "NumPy and SciPy, dipolar sum over the spin density: 22 s on 4 vCPUs (Intel Xeon).", "r²SCAN single point with force-theorem magnetic anisotropy, continued from the converged state (32 atoms, 36 k-points, 288-point k-mesh for the non-self-consistent bands, spin-polarised): 5.8 min on 4 vCPUs (Intel Xeon).", "Together these used 26 vCPU-minutes."]}}